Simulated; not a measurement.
{"formula": "AlN", "crystal": "AlN", "space_group": "P6_3mc", "property": "how much a point defect lowers the lattice thermal conductivity", "of": {"defect": "Ni on Al's site", "site": "2b (0.3333, 0.6667, 0.0017)", "charge": 0, "unpaired_electrons": 3, "guest's_distance_from_that_site_in_r²SCAN_Å": 0.0, "masses_amu": {"Ni": 58.7, "Al": 27.0}, "1e20_per_cm3_as_percent_of_the_atoms": 0.1}, "series": ["Defects on Al's site in AlN, at a charge of 0, as scatterers of heat", "Ni on Al's site in AlN, at each charge, as a scatterer of heat", "Ni on Al's site in different crystals, at a charge of 0, as a scatterer of heat"], "method": {"programs": "VASP 6.6.1 for the forces, phono3py 4.13 for three-phonon scattering and the Boltzmann equation, FourPhonon 1.3 for four-phonon scattering, and our own scripts for the sum over the three lowest branches, isotope scattering (by Tamura's formula), relaxations, force constants and T-matrix", "steps": ["The defect's spin and starting structure were taken from a separate search of ours in VASP, among several structures. By that search's energies in r²SCAN, set against HSE06's band edges, this is its stable charge for Fermi levels from 0.76 to 2.65 eV above the valence-band top, in a gap of 5.6 eV.", "It was relaxed in r²SCAN in supercells of 72 and 192 sites, and from r²SCAN's structure in HSE06 and in PBEsol in 72, each at that method's own lattice constants, with its spin held. Since one k-point can distort a defect in the small supercell, r²SCAN relaxed it there with 3 symmetric ones, and the force that one alone then leaves was taken out of the other two methods' relaxations. Its distances and stretching constants are given for the large supercell in r²SCAN, and for the small one in the other two. ", "In each of those, force constants were calculated for the guest and its first neighbours, and for any far-moved or spin-bearing atoms and their neighbours, by moves of ±0.02 Å, with symmetry used for equivalent atoms. In r²SCAN's small supercell that was done for the nearest 18 atoms, out to about the second neighbours, and every method takes the outer ones' part from there. HSE06 and PBEsol take the change from the small supercell to the large one from r²SCAN. Further out, to about 9 Å, the change in the force constants comes from the defect's strain and the pure crystal's third-order constants.", "Each phonon's rate of scattering is the T-matrix's, which holds to all orders for one defect in an endless crystal (after Mingo and others, 2010). It's averaged over the defect's orientations, multiplied by the concentration, and added to the phonon's other rates. A rate that is given for a frequency is a weighted mean over the phonons within about 12% of it, each scaled to it as the fourth power (or within about 20% and as the square, for the pure crystal's). So near a sharp resonance it can be far from the rate at that very frequency. Mass and bonds interfere, so their separate parts don't add up to the whole. A resonance here is a frequency at which one scattering channel's phase shift rises through an odd multiple of π/2, where that channel scatters as strongly as it can. It may be sharp or very broad, and is counted only if the shift goes on by at least 0.1π before it falls back. The shifts are found with the crystal's spectrum smoothed over about 0.2% of its highest frequency, so a resonance that needs a sharper feature of that spectrum, such as a flat band's edge, isn't counted. In 200 tests on coarser grids of frequencies and wavevectors, 96% gave the same result within 3%. In the others the lowest resonance moved by up to 60%, or was found on only one grid.", "The pure crystal was relaxed in each method, at 0 K and with no thermal expansion. HSE06's was relaxed in r²SCAN with the hybrid's change in the forces and stress added, as found in a supercell of 72 atoms.", "Its harmonic force constants come from moving each atom by ±0.02 Å, in r²SCAN in a supercell of 192 atoms. HSE06's and PBEsol's are those, plus the method's own difference from r²SCAN in 72 atoms. Each supercell has one k-point, away from Γ, and a cutoff of 420 eV. The dipoles' long-range part has VASP's Born charges in PBEsol, and the electronic permittivity in r²SCAN from our DFT code. It's multiplied by 1.01 in HSE06 and 0.92 in PBEsol, as fitted to their distant force constants.", "Its third- and fourth-order constants were fitted to the forces in small, randomly shaken supercells, in r²SCAN and in PBEsol. HSE06 has no fit of its own. It takes r²SCAN's, with the third order multiplied by 0.99, the ratio of the two methods' cubic forces in one shaken supercell.", "The conductivity is the lattice's alone, with three-phonon, four-phonon and natural isotope scattering, and is a mean over directions unless one is named. Relaxation times were summed over a mesh of 10,625 wavevectors, except in the three lowest branches, which our own script summed over 6,000 distinct ones that crowd towards Γ. There the three- and four-phonon rates are interpolated, with the three-phonon ones near Γ calculated on meshes two and four times as fine. For longer waves than were calculated, both are taken to fall as the square of the frequency. What the full solution of the Boltzmann equation adds to the relaxation times' result was taken from a mesh of 2,025 wavevectors, and the tunnelling between branches was added."], "known_error": "This method missed our pass mark against measurements at 300 K. For 11 impurities that give few free carriers, r²SCAN's added thermal resistivity is typically off by a factor of 1.6, either way, where the mark was 1.5. The worst three are off by 2.5 to 3, and the conductivity itself typically by 22%. Of 21 pairs of their samples that differ clearly, 15 are in the right order. A twelfth impurity gave no result. The change in the force constants is cut off beyond the nearest atoms, in every method alike. Against r²SCAN's own forces for a frozen sound wave, on ten dopants, that put the bonds' part of the scattering off by about 10% in the middle of the acoustic band, and by a typical factor of 1.5 (2.7 at worst) at the lowest frequencies tested, either way. Against published calculations of 12 defects, r²SCAN's added resistivity is within 40% for nine. For three shallow dopants it's about two to four times smaller than theirs, which we haven't explained."}, "results": {"r²SCAN": {"mean_conductivity_at_300_K_W_per_m_K": {"pure": 339, "1e17 per cm³": 338, "1e18 per cm³": 333, "1e19 per cm³": 294, "1e20 per cm³": 179, "1e21 per cm³": 70.2}, "defects_per_cm3_that_lower_it_by": {"a tenth": 6.9e+18, "half": 1.2e+20}, "with_1e20_defects_per_cm3": {"fall_at_300_K_percent": 47, "added_thermal_resistivity_at_300_K_m_K_per_kW": 2.6, "conductivity_at_300_K_with_part_of_the_scattering_W_per_m_K": {"the change of mass alone": 215, "the change of the bonds alone": 274}, "other_conductivities_W_per_m_K": {"across c, at 300 K": {"pure": 347, "with_defects": 180}, "along c, at 300 K": {"pure": 324, "with_defects": 178}, "at 200 K": {"pure": 724, "with_defects": 278}, "at 400 K": {"pure": 219, "with_defects": 135}, "at 600 K": {"pure": 129, "with_defects": 92.0}, "with boundaries that limit free paths to 20 nm, at 300 K": {"pure": 36.8, "with_defects": 29.7}, "with boundaries that limit free paths to 100 nm, at 300 K": {"pure": 103, "with_defects": 63.1}, "with boundaries that limit free paths to 1000 nm, at 300 K": {"pure": 227, "with_defects": 111}}, "below_which_half_of_the_heat_is_carried_by_relaxation_times_at_300_K": {"frequency_THz": {"pure": 5.4}, "free_path_nm": {"pure": 280}}, "mean_scattering_rates_of_phonons_at_300_K_per_ns": {"2 THz": {"by_the_defects": 0.28, "by_their_mass_alone": 0.18, "by_their_bonds_alone": 0.065, "in_the_pure_crystal": 3.2}, "3 THz": {"by_the_defects": 2.0, "by_their_mass_alone": 1.1, "by_their_bonds_alone": 0.32, "in_the_pure_crystal": 7.0}, "4 THz": {"by_the_defects": 12, "by_their_mass_alone": 4.7, "by_their_bonds_alone": 1.0, "in_the_pure_crystal": 13}, "6 THz": {"by_the_defects": 200, "by_their_mass_alone": 70, "by_their_bonds_alone": 7.3, "in_the_pure_crystal": 32}, "8 THz": {"by_the_defects": 72, "by_their_mass_alone": 55, "by_their_bonds_alone": 41, "in_the_pure_crystal": 63}, "12 THz": {"by_the_defects": 77, "by_their_mass_alone": 44, "by_their_bonds_alone": 35, "in_the_pure_crystal": 150}}}, "lowest_resonance": {"frequency_THz": 5.7}, "the_guest's_neighbours": [{"to": "3 N", "distance_Å": 1.94, "stretching_constant_eV_per_Å2": 6.9}, {"to": "1 N", "distance_Å": 1.95, "stretching_constant_eV_per_Å2": 6.2}], "Al's_neighbours_in_the_pure_crystal": [{"to": "3 N", "distance_Å": 1.89, "stretching_constant_eV_per_Å2": 9.0}, {"to": "1 N", "distance_Å": 1.9, "stretching_constant_eV_per_Å2": 8.2}], "principal_stiffnesses_against_moving_that_atom_alone_eV_per_Å2": {"Ni": [14.6, 15.9, 15.9], "Al in the pure crystal": [20.8, 23.0, 23.0]}}, "HSE06": {"mean_conductivity_at_300_K_W_per_m_K": {"pure": 334, "1e17 per cm³": 334, "1e18 per cm³": 329, "1e19 per cm³": 293, "1e20 per cm³": 183, "1e21 per cm³": 72.5}, "defects_per_cm3_that_lower_it_by": {"a tenth": 7.7e+18, "half": 1.3e+20}, "with_1e20_defects_per_cm3": {"fall_at_300_K_percent": 45, "added_thermal_resistivity_at_300_K_m_K_per_kW": 2.5, "conductivity_at_300_K_with_part_of_the_scattering_W_per_m_K": {"the change of mass alone": 212, "the change of the bonds alone": 287}, "other_conductivities_W_per_m_K": {"across c, at 300 K": {"pure": 342, "with_defects": 183}, "along c, at 300 K": {"pure": 320, "with_defects": 181}, "at 200 K": {"pure": 712, "with_defects": 284}, "at 400 K": {"pure": 216, "with_defects": 137}, "at 600 K": {"pure": 127, "with_defects": 92.9}, "with boundaries that limit free paths to 20 nm, at 300 K": {"pure": 36.8, "with_defects": 30.0}, "with boundaries that limit free paths to 100 nm, at 300 K": {"pure": 102, "with_defects": 64.3}, "with boundaries that limit free paths to 1000 nm, at 300 K": {"pure": 224, "with_defects": 114}}, "below_which_half_of_the_heat_is_carried_by_relaxation_times_at_300_K": {"frequency_THz": {"pure": 5.3}, "free_path_nm": {"pure": 280}}, "mean_scattering_rates_of_phonons_at_300_K_per_ns": {"2 THz": {"by_the_defects": 0.26, "by_their_mass_alone": 0.18, "by_their_bonds_alone": 0.051, "in_the_pure_crystal": 3.3}, "3 THz": {"by_the_defects": 1.9, "by_their_mass_alone": 1.1, "by_their_bonds_alone": 0.25, "in_the_pure_crystal": 7.1}, "4 THz": {"by_the_defects": 11, "by_their_mass_alone": 4.9, "by_their_bonds_alone": 0.75, "in_the_pure_crystal": 14}, "6 THz": {"by_the_defects": 180, "by_their_mass_alone": 72, "by_their_bonds_alone": 4.7, "in_the_pure_crystal": 32}, "8 THz": {"by_the_defects": 68, "by_their_mass_alone": 54, "by_their_bonds_alone": 26, "in_the_pure_crystal": 65}, "12 THz": {"by_the_defects": 71, "by_their_mass_alone": 44, "by_their_bonds_alone": 24, "in_the_pure_crystal": 150}}}, "lowest_resonance": {"frequency_THz": 5.9}, "the_guest's_neighbours": [{"to": "3 N", "distance_Å": 1.93, "stretching_constant_eV_per_Å2": 7.1}, {"to": "1 N", "distance_Å": 1.95, "stretching_constant_eV_per_Å2": 6.4}], "Al's_neighbours_in_the_pure_crystal": [{"to": "3 N", "distance_Å": 1.89, "stretching_constant_eV_per_Å2": 8.8}, {"to": "1 N", "distance_Å": 1.9, "stretching_constant_eV_per_Å2": 7.9}], "principal_stiffnesses_against_moving_that_atom_alone_eV_per_Å2": {"Ni": [15.5, 16.8, 16.8], "Al in the pure crystal": [20.6, 22.8, 22.8]}}, "PBEsol": {"mean_conductivity_at_300_K_W_per_m_K": {"pure": 308, "1e17 per cm³": 308, "1e18 per cm³": 303, "1e19 per cm³": 266, "1e20 per cm³": 159, "1e21 per cm³": 60.6}, "defects_per_cm3_that_lower_it_by": {"a tenth": 6.6e+18, "half": 1.1e+20}, "with_1e20_defects_per_cm3": {"fall_at_300_K_percent": 49, "added_thermal_resistivity_at_300_K_m_K_per_kW": 3.1, "conductivity_at_300_K_with_part_of_the_scattering_W_per_m_K": {"the change of mass alone": 196, "the change of the bonds alone": 235}, "other_conductivities_W_per_m_K": {"across c, at 300 K": {"pure": 314, "with_defects": 158}, "along c, at 300 K": {"pure": 297, "with_defects": 160}, "at 200 K": {"pure": 644, "with_defects": 238}, "at 400 K": {"pure": 201, "with_defects": 121}, "at 600 K": {"pure": 118, "with_defects": 83.4}, "with boundaries that limit free paths to 20 nm, at 300 K": {"pure": 35.5, "with_defects": 28.4}, "with boundaries that limit free paths to 100 nm, at 300 K": {"pure": 97.6, "with_defects": 59.2}, "with boundaries that limit free paths to 1000 nm, at 300 K": {"pure": 211, "with_defects": 102}}, "below_which_half_of_the_heat_is_carried_by_relaxation_times_at_300_K": {"frequency_THz": {"pure": 5.2}, "free_path_nm": {"pure": 260}}, "mean_scattering_rates_of_phonons_at_300_K_per_ns": {"2 THz": {"by_the_defects": 0.37, "by_their_mass_alone": 0.21, "by_their_bonds_alone": 0.096, "in_the_pure_crystal": 3.7}, "3 THz": {"by_the_defects": 2.9, "by_their_mass_alone": 1.3, "by_their_bonds_alone": 0.48, "in_the_pure_crystal": 7.8}, "4 THz": {"by_the_defects": 23, "by_their_mass_alone": 6.0, "by_their_bonds_alone": 1.6, "in_the_pure_crystal": 15}, "6 THz": {"by_the_defects": 140, "by_their_mass_alone": 86, "by_their_bonds_alone": 18, "in_the_pure_crystal": 36}, "8 THz": {"by_the_defects": 81, "by_their_mass_alone": 50, "by_their_bonds_alone": 52, "in_the_pure_crystal": 70}, "12 THz": {"by_the_defects": 84, "by_their_mass_alone": 40, "by_their_bonds_alone": 45, "in_the_pure_crystal": 180}}}, "lowest_resonance": {"frequency_THz": 5.2}, "the_guest's_neighbours": [{"to": "3 N", "distance_Å": 1.93, "stretching_constant_eV_per_Å2": 6.2}, {"to": "1 N", "distance_Å": 1.95, "stretching_constant_eV_per_Å2": 5.6}], "Al's_neighbours_in_the_pure_crystal": [{"to": "3 N", "distance_Å": 1.89, "stretching_constant_eV_per_Å2": 8.8}, {"to": "1 N", "distance_Å": 1.9, "stretching_constant_eV_per_Å2": 7.9}], "principal_stiffnesses_against_moving_that_atom_alone_eV_per_Å2": {"Ni": [12.7, 13.6, 13.6], "Al in the pure crystal": [19.6, 21.8, 21.8]}}}, "agreement": "At 300 K, 1e20 of these defects per cm³ lower the mean conductivity by 47% in r²SCAN, 45% in HSE06 and 49% in PBEsol. So the methods roughly agree on the added resistivity, whose largest value is 1.23 times the smallest. Beside that of the Al that it replaces, the guest's mean stiffness is 31% lower in r²SCAN, 26% lower in HSE06 and 37% lower in PBEsol. In every method the change of mass alone scatters more than that of the bonds. The lowest resonance is at 5.7 THz in r²SCAN, 5.9 THz in HSE06 and 5.2 THz in PBEsol.", "structure": {"host": {"cell_in_Å": {"r²SCAN": {"a": 3.105, "c": 4.976}, "HSE06": {"a": 3.104, "c": 4.975}, "PBEsol": {"a": 3.113, "c": 4.982}}, "sites_in_r²SCAN": [["Al", "2b", 0.3333, 0.6667, 0.0017], ["N", "2b", 0.3333, 0.6667, 0.3833]], "starting_structure": "a measured one from the Crystallography Open Database"}, "the_guest's_place_in_r²SCAN_as_fractions_of_the_cell": [0.333, 0.666, 0.002], "nearby_atoms_in_r²SCAN_in_Å_from_the_guest_with_x_along_a_and_y_in_the_plane_of_a_and_b": [["Ni", 0.0, 0.0, 0.0], ["N", 1.59, -0.92, -0.61], ["N", 0.0, 1.84, -0.61], ["N", -1.59, -0.92, -0.61], ["N", 0.0, 0.0, 1.95], ["Al", 1.56, -0.9, 2.49], ["Al", 1.55, -0.89, -2.5], ["Al", 0.0, 1.8, 2.49], ["Al", -1.56, -0.9, 2.49], ["Al", -1.55, -0.89, -2.5], ["Al", 0.0, 1.79, -2.5], ["N", 0.0, 0.0, -3.09], ["Al", -1.56, 2.69, 0.0], ["Al", 1.55, -2.7, 0.0], ["Al", 3.11, 0.01, 0.0], ["Al", 1.56, 2.69, 0.0], ["Al", -3.11, 0.01, 0.0], ["Al", -1.55, -2.7, 0.0]]}, "notes": {"on all the methods": ["These values are for this defect alone, spread at random, with no clusters or precipitates. The higher concentrations may be far more than the crystal can dissolve.", "Scattering by the defect's spin, or by its hopping between equivalent distortions, is left out.", "Spin–orbit coupling is left out.", "In r²SCAN, the added resistivity at 1e20 per cm³ changes by 1.8% without the finest mesh of wavevectors, by relaxation times, and by 1.5% if the second neighbours' own force constants come from the strain alone.", "The pure crystal's own force constants and scattering rates were calculated once beforehand, in 203 core-hours, which the runs below leave out."]}, "run_times": ["r²SCAN relaxation in VASP, 3 runs (72 to 192 atoms): 230 to 6,009 s each on 32 vCPUs (AMD EPYC, Intel Xeon).", "r²SCAN relaxation in VASP (72 atoms): 525 s on 16 vCPUs (Intel Xeon).", "r²SCAN force constants in VASP, 2 runs (72 atoms): 858 to 2,854 s each on 16 vCPUs (AMD EPYC, Intel Xeon).", "the change in the force constants, and the supercell's stability, 4 runs: 1 to 2 s each on 4 vCPUs (AMD EPYC, Intel Xeon).", "r²SCAN force constants in VASP, 3 runs (192 atoms): 1,679 to 4,573 s each on 32 vCPUs (AMD EPYC, Intel Xeon).", "the T-matrix, and the Boltzmann equation in phono3py, 3 runs: 174 to 254 s each on 16 vCPUs (AMD EPYC, Intel Xeon).", "the scattering's phase shifts, for any resonances, 3 runs: 52 to 63 s each on 16 vCPUs (AMD EPYC, Intel Xeon).", "HSE06 relaxation in VASP (72 atoms): 572 s on 16 vCPUs (AMD EPYC).", "HSE06 single point, with the orbitals' phases, in VASP (72 atoms): 385 s on 16 vCPUs (AMD EPYC).", "HSE06 force constants in VASP, 2 runs (72 atoms): 1,275 to 2,472 s each on 16 vCPUs (AMD EPYC, Intel Xeon).", "PBEsol relaxation in VASP (72 atoms): 102 s on 16 vCPUs (Intel Xeon).", "PBEsol force constants in VASP (72 atoms): 582 s on 16 vCPUs (Intel Xeon)."]}